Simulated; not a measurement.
{"formula": "La6Sb3TeSe2", "space_group": "C2/m", "property": "orbital make-up of the electronic states", "method": {"name": "r²SCAN+rVV10, with Löwdin's projections of the states", "program": "our DFT code", "known_error": "In our tests on 61 crystals, our DFT code and VASP agreed within 0.05 eV on a centre and 1 point on a share nine times in ten, but another choice of orbitals often changes a share by 10 to 60% of itself, and typically moves a centre by 0.1 eV, or by 0.3 for an early metal's d and 0.7 for a metal's p."}, "notes": ["Our DFT code projects the states on free atoms' orbitals, made orthogonal by Löwdin's method, and our own script averages over energy, so counts and shares are approximate.", "A shell's centre is the mean energy of the middle 80% of its filled states, over all its element's atoms, and its marks are the means around their 10% and 90% points. Its count includes its share of the bonds, so a formally empty shell has one too.", "Energies are from the Fermi level, and states are counted down to −12 eV, or −17 for La 5d, Sb 5s, Sb 5p, Te 5s, Te 5p and Se 4p. A shell may have gaps between its marks, so its centre is a mean and needn't be a level. Weight in a distant band can pull a mark far out, and the centre too.", "Densities of states are of both spins, and are converged to about 5%, except beside narrow peaks and in dips. Those at the Fermi level are averaged over about 0.1 eV, so beside a steep edge they take in its tail.", "The rest of the states lies in shells that aren't named, such as most elements' outer s, or in no orbital, as between the atoms. Most metals' empty p shells aren't projected on, so their neighbours' counts and shares take in part of that weight.", "The d shell of La is wide enough to take in part of the neighbours' states, so its weight in the filled states and at the Fermi level can be too high.", "The f shell of La is empty in the free atom, so its count is mixed in from other states, and its weight in the filled states and at the Fermi level depends much on the projection.", "These states are calculated without spin–orbit coupling, which would split Sb 5p, Se 4p and Te 5p."], "structure": {"cell": {"a": 19.587, "b": 4.526, "c": 8.985, "beta": 102.69}, "sites": [["La", "4i", 0.169, 0, 0.0784], ["La", "4i", 0.1698, 0, 0.5918], ["La", "4i", 0.496, 0, 0.2429], ["Sb", "2a", 0, 0, 0], ["Sb", "4i", 0.3357, 0, 0.6675], ["Te", "2c", 0, 0, 0.5], ["Se", "4i", 0.332, 0, 0.1654]], "relaxed_in": "r²SCAN+rVV10", "starting_structure": "a calculated one from the Alexandria database"}, "values": {"filled_shells": {"La 5d": {"electrons_per_atom": 2.1, "centre_eV": null, "lower_mark_eV": null, "upper_mark_eV": -0.4}, "La 4f": {"electrons_per_atom": 0.2, "centre_eV": -2.07, "lower_mark_eV": -4.5, "upper_mark_eV": -0.2}, "Sb 5s": {"electrons_per_atom": 1.5, "centre_eV": -9.23, "lower_mark_eV": -9.4, "upper_mark_eV": -9.0}, "Sb 5p": {"electrons_per_atom": 3.7, "centre_eV": -2.39, "lower_mark_eV": -3.3, "upper_mark_eV": -1.8}, "Te 5s": {"electrons_per_atom": 1.6, "centre_eV": -12.12, "lower_mark_eV": -12.2, "upper_mark_eV": -11.9}, "Te 5p": {"electrons_per_atom": 4.4, "centre_eV": -3.91, "lower_mark_eV": -4.6, "upper_mark_eV": -2.7}, "Se 4p": {"electrons_per_atom": 4.5, "centre_eV": -4.27, "lower_mark_eV": -4.7, "upper_mark_eV": -3.4}}, "states_at_the_fermi_level_per_eV_per_atom": 0.42, "mean_states_per_eV_per_atom_in_ranges_from_the_fermi_level": {"−1.5 to 0 eV": 0.17, "−0.3 to 0 eV": 0.38, "0 to 0.3 eV": 0.47, "0 to 1.5 eV": 1.29}, "shares_at_the_fermi_level_percent": {"La 5d": 72, "La 4f": 14, "Sb 5p": 5, "Se 4p": 2, "Te 5p": 1, "the rest": 5}, "states_at_the_fermi_level_per_eV_per_atom_of_its_element": {"La 5d": 0.61, "La 4f": 0.12, "Sb 5s": 0.002, "Sb 5p": 0.089, "Te 5s": 0.004, "Te 5p": 0.065, "Se 4p": 0.05}}, "ground_state": {"method": "r²SCAN+rVV10", "program": "our DFT code", "energy_above_hull_meV_per_atom": 17, "magnetic_order": "none"}, "notes_on_the_results": {"notes": ["Part of La 5d lies far down, among the s bands, which pull its lower mark down to −7.8 eV, and can pull its centre too, which comes out at −2.93 eV, so neither is given as a value.", "Within 1.5 eV of the Fermi level the density of states, per eV and atom and averaged over about 0.1 eV, is highest (7.01) at the upper end of that range. Within 1.5 eV of the Fermi level it is lowest (0.007) at −1.25 eV."]}, "run_times": {"this_property": ["Our DFT code, r²SCAN+rVV10 single point with density of states (12 atoms, 256 k-points, 1,800-point k-mesh for the density of states): 2.3 min on 16 vCPUs (AMD EPYC)."]}}